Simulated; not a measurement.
{"formula": "AgTa4S8", "space_group": "Pm", "property": "electric field gradients and quadrupole couplings", "method": {"name": "r²SCAN+rVV10", "program": "dft", "known_error": "In our tests on 74 crystals, 83 quadrupole couplings of various elements lay typically 10% from the measured ones, and within 25% four times in five, though small ones can be far off."}, "notes": ["The gradients are for atoms at rest. Vzz is the tensor's principal value of largest size. A coupling is the size of eQVzz/h, for the isotope's tabulated quadrupole moment Q (Stone, IAEA, INDC(NDS)-0833, 2021). A site's number counts its element's sites in the structure's order.", "Spin–orbit coupling is left out, which can move the gradients at and beside Ta. In our tests it moved some heavy elements' by next to nothing, and Bi's in Bi₂Se₃ by over half."], "caution": "Some of these results are doubtful; see the notes after them.", "values": {"sites": {"Ag": {"Vzz_1e21_V_per_m2": -11.0, "asymmetry": 0.17}, "Ta1": {"Vzz_1e21_V_per_m2": 6.42, "asymmetry": 0.86, "isotope": "181Ta", "quadrupole_coupling_size_MHz": 492, "highest_NQR_line_MHz": 97.0}, "Ta2": {"Vzz_1e21_V_per_m2": -14.9, "asymmetry": 0.79, "isotope": "181Ta", "quadrupole_coupling_size_MHz": 1141, "highest_NQR_line_MHz": 228}, "Ta3": {"Vzz_1e21_V_per_m2": -11.9, "asymmetry": 0.58, "isotope": "181Ta", "quadrupole_coupling_size_MHz": 909, "highest_NQR_line_MHz": 188}, "Ta4": {"Vzz_1e21_V_per_m2": -9.64, "asymmetry": 0.95, "isotope": "181Ta", "quadrupole_coupling_size_MHz": 739, "highest_NQR_line_MHz": 143}, "S1": {"Vzz_1e21_V_per_m2": 3.01, "asymmetry": 0.57, "Vzz_axis": "at 54° to its shortest bond (to Ta)", "isotope": "33S", "quadrupole_coupling_size_MHz": 5.05, "highest_NQR_line_MHz": 2.66}, "S2": {"Vzz_1e21_V_per_m2": -2.04, "asymmetry": 0.21, "Vzz_axis": "at 43° to its shortest bond (to Ta)", "isotope": "33S", "quadrupole_coupling_size_MHz": 3.42, "highest_NQR_line_MHz": 1.72}, "S3": {"Vzz_1e21_V_per_m2": -3.33, "asymmetry": 0.08, "Vzz_axis": "at 52° to its shortest bond (to Ta)", "isotope": "33S", "quadrupole_coupling_size_MHz": 5.59, "highest_NQR_line_MHz": 2.8}, "S4": {"Vzz_1e21_V_per_m2": 0.93, "asymmetry": 0.05, "Vzz_axis": "towards a neighbouring Ag", "isotope": "33S", "quadrupole_coupling_size_MHz": 1.57, "highest_NQR_line_MHz": 0.783}, "S5": {"Vzz_1e21_V_per_m2": -1.92, "asymmetry": 0.11, "Vzz_axis": "at 38° to its shortest bond (to Ta)", "isotope": "33S", "quadrupole_coupling_size_MHz": 3.22, "highest_NQR_line_MHz": 1.61}, "S6": {"Vzz_1e21_V_per_m2": -2.49, "asymmetry": 0.27, "Vzz_axis": "along c", "isotope": "33S", "quadrupole_coupling_size_MHz": 4.18, "highest_NQR_line_MHz": 2.12}, "S7": {"Vzz_1e21_V_per_m2": -3.08, "asymmetry": 0.0, "Vzz_axis": "at 86° to its shortest bond (to Ta)", "isotope": "33S", "quadrupole_coupling_size_MHz": 5.18, "highest_NQR_line_MHz": 2.59}, "S8": {"Vzz_1e21_V_per_m2": -3.98, "asymmetry": 0.13, "Vzz_axis": "at 52° to its shortest bond (to Ta)", "isotope": "33S", "quadrupole_coupling_size_MHz": 6.67, "highest_NQR_line_MHz": 3.35}}}, "structure": {"cell": {"a": 5.783, "b": 3.341, "c": 13.297, "beta": 98.13}, "sites": [["Ag", "1a", 0, 0, 0], ["Ta", "1a", 0.0888, 0, 0.2492], ["Ta", "1a", 0.2391, 0, 0.7053], ["Ta", "1b", 0.5671, 0.5, 0.2495], ["Ta", "1b", 0.7098, 0.5, 0.7042], ["S", "1a", 0.3805, 0, 0.1279], ["S", "1a", 0.4508, 0, 0.3677], ["S", "1a", 0.8591, 0, 0.5924], ["S", "1a", 0.9303, 0, 0.8192], ["S", "1b", 0.3494, 0.5, 0.5859], ["S", "1b", 0.4296, 0.5, 0.827], ["S", "1b", 0.8663, 0.5, 0.1327], ["S", "1b", 0.9458, 0.5, 0.3628]], "relaxed_in": "r²SCAN+rVV10", "starting_structure": "a calculated one from the Materials Project"}, "ground_state": {"method": "r²SCAN+rVV10", "program": "dft", "energy_above_hull_meV_per_atom": 7, "magnetic_order": "none"}, "notes_on_the_results": {"notes": ["By Löwdin's projections, S3's p orbital along the axis of Vzz holds 1.55 electrons, and the two across it 1.45 each on average; S7's p orbital along the axis of Vzz holds 1.59 electrons, and the two across it 1.53 each on average; S8's p orbital along the axis of Vzz holds 1.56 electrons, and the two across it 1.45 each on average. These counts move charge from anions to cations, so they compare only between sites with like neighbours, and to about 0.03 electron. In our tests an imbalance of under 0.2 electron followed the gradient poorly.", "At Ag, Ta1, Ta2, Ta3 and Ta4, a coarser mesh of k-points may change the gradient by up to a quarter, or by 0.04 × 10²¹ V/m² where it is small.", "Where the asymmetry is near 1, Vzz's sign and axis say little.", "The remaining notes are on the crystal's structure and ground state.", "The crystal lies 7 meV per atom above another structure of this formula, one built by analogy with a form of MnTa₄S₈, in space group P6_3/mmc."]}, "run_times": {"this_property": ["r²SCAN+rVV10 single point with electric field gradients, 2 runs (13 atoms): 20 s (336 k-points) and 35 s (792 k-points) on 16 vCPUs (AMD EPYC).", "r²SCAN+rVV10 single point (13 atoms, 336 k-points): 28 s on 16 vCPUs (AMD EPYC).", "Together these used 22 vCPU-minutes."]}}